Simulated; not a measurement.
{"formula": "LiSr2NH2", "space_group": "Pnma", "property": "orbital make-up of the electronic states", "method": {"name": "r²SCAN, with Löwdin's projections of the states", "program": "our DFT code", "known_error": "In our tests on 61 crystals, our DFT code and VASP agreed within 0.05 eV on a centre and 1 point on a share nine times in ten, but another choice of orbitals often changes a share by 10 to 60% of itself, and typically moves a centre by 0.1 eV, or by 0.3 for an early metal's d and 0.7 for a metal's p."}, "notes": ["Our DFT code projects the states on free atoms' orbitals, made orthogonal by Löwdin's method, and our own script averages over energy, so counts and shares are approximate.", "A shell's centre is the mean energy of the middle 80% of its filled states, over all its element's atoms, and its marks are the means around their 10% and 90% points. Its count includes its share of the bonds, so a formally empty shell has one too.", "What a shell has below the lowest energy that is counted, as in the 2s bands of N, O and F, is left out, so its count can be short.", "Energies are from the valence-band top, and states are counted down to −12 eV. A shell may have gaps between its marks, so its centre is a mean and needn't be a level. Weight in a distant band can pull a mark far out, and the centre too.", "The shares of the highest filled and the lowest empty state are means over any states that are degenerate with them. Those within 0.3 eV can differ, since a flatter band nearby can outweigh that state.", "The rest of the states lies in shells that aren't named, such as most elements' outer s, or in no orbital, as between the atoms. Most metals' empty p shells aren't projected on, so their neighbours' counts and shares take in part of that weight.", "The empty d shell of Sr is projected on for the shares, and not for the counts.", "The d shell of Sr is wide enough to take in part of the neighbours' states, so its weight in the filled states can be too high.", "The remaining notes are on the crystal's structure and ground state.", "The gap in r²SCAN is typically 20 to 30% too narrow, by our tests."], "values": {"filled_shells": {"N 2p": {"electrons_per_atom": 4.9, "centre_eV": -0.32, "lower_mark_eV": -0.8, "upper_mark_eV": 0.0}, "H 1s": {"electrons_per_atom": 1.6, "centre_eV": -2.8, "lower_mark_eV": -3.7, "upper_mark_eV": -1.7}}, "shares_within_0.3_eV_of_the_valence_band_top_percent": {"N 2p": 74, "Sr 4d": 17, "H 1s": 3, "the rest": 6}, "shares_within_0.3_eV_of_the_conduction_band_bottom_percent": {"Sr 4d": 58, "N 2p": 9, "H 1s": 2, "the rest": 31}, "shares_of_the_highest_filled_state_percent": {"N 2p": 71, "Sr 4d": 16, "H 1s": 9, "the rest": 4}, "shares_of_the_lowest_empty_state_percent": {"Sr 4d": 47, "N 2p": 12, "H 1s": 2, "the rest": 39}}, "structure": {"cell": {"a": 7.23, "b": 3.797, "c": 14.646}, "sites": [["Li", "4c", 0.1199, 0.25, 0.2264], ["Sr", "4c", 0.1181, 0.25, 0.916], ["Sr", "4c", 0.1403, 0.25, 0.6043], ["N", "4c", 0.1278, 0.25, 0.0951], ["H", "4c", 0.1149, 0.25, 0.4308], ["H", "4c", 0.3575, 0.25, 0.7722]], "relaxed_in": "r²SCAN", "starting_structure": "a calculated one from the Materials Project"}, "ground_state": {"method": "r²SCAN", "program": "our DFT code", "energy_above_hull_meV_per_atom": 46, "magnetic_order": "none"}, "run_times": {"this_property": ["Our DFT code, r²SCAN single point with density of states, 2 runs (24 atoms, 84 k-points, 480-point k-mesh for the density of states): 36 to 37 s each on 16 vCPUs (AMD EPYC).", "Of these, the runs added for the analysis of the shells (methods run: r²SCAN) used 9.6 vCPU-minutes.", "Of these, the runs added for the analysis of the band edges (methods run: r²SCAN) used 9.9 vCPU-minutes.", "A calculation may also rest on runs that weren't added for it."]}}